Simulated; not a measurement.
{"formula": "In4GaSn", "space_group": "C2/m", "property": "electric field gradients and quadrupole couplings", "method": {"name": "r²SCAN", "program": "dft", "known_error": "In our tests on 74 crystals, 83 quadrupole couplings of various elements lay typically 10% from the measured ones, and within 25% four times in five, though small ones can be far off."}, "notes": ["The gradients are for atoms at rest. Vzz is the tensor's principal value of largest size. A coupling is the size of eQVzz/h, for the isotope's tabulated quadrupole moment Q (Stone, IAEA, INDC(NDS)-0833, 2021). A site's number counts its element's sites in the structure's order.", "Spin–orbit coupling is left out, which can move the gradients at and beside In and Sn. In our tests it moved some heavy elements' by next to nothing, and Bi's in Bi₂Se₃ by over half.", "The remaining notes are on the crystal's structure and ground state.", "r²SCAN puts grey tin, the reference for Sn, about 0.1 eV per atom too far below white tin, the metal (against the real difference in Mehl et al., arXiv:2010.07168). So a metal's formation energy can be about 0.1 eV too high for each Sn atom, as our fit to measured intermetallics also finds, with a wide scatter. That changes its energy above the hull only where elemental Sn is a competing phase."], "caution": "Some of these results are doubtful; see the notes after them.", "values": {"sites": {"In1": {"Vzz_1e21_V_per_m2": 3.41, "asymmetry": 0.93, "isotope": "115In", "quadrupole_coupling_size_MHz": 63.7, "highest_NQR_line_MHz": 9.83}, "In2": {"Vzz_1e21_V_per_m2": -8.71, "asymmetry": 0.01, "isotope": "115In", "quadrupole_coupling_size_MHz": 163, "highest_NQR_line_MHz": 27.1}, "In3": {"Vzz_1e21_V_per_m2": -3.77, "asymmetry": 0.4, "isotope": "115In", "quadrupole_coupling_size_MHz": 70.4, "highest_NQR_line_MHz": 11.6}, "Ga": {"Vzz_1e21_V_per_m2": -5.19, "asymmetry": 0.32, "Vzz_axis": "at 13° to its shortest bond (to Ga)", "isotope": "69Ga", "quadrupole_coupling_size_MHz": 21.5, "highest_NQR_line_MHz": 10.9}, "Sn": {"Vzz_1e21_V_per_m2": 0.76, "asymmetry": 0.51}}}, "structure": {"cell": {"a": 14.818, "b": 9.577, "c": 4.568, "beta": 101.21}, "sites": [["In", "4g", 0, 0.2256, 0], ["In", "4i", 0.2791, 0, 0.8324], ["In", "8j", 0.1554, 0.2718, 0.6408], ["Ga", "4i", 0.4581, 0, 0.7167], ["Sn", "4i", 0.1402, 0, 0.221]], "relaxed_in": "r²SCAN", "starting_structure": "a calculated one from the Alexandria database"}, "ground_state": {"method": "r²SCAN", "program": "dft", "energy_above_hull_meV_per_atom": 58, "magnetic_order": "none"}, "notes_on_the_results": {"notes": ["By Löwdin's projections, Ga's p orbital along the axis of Vzz holds 0.72 electrons, and the two across it 0.65 each on average. These counts move charge from anions to cations, so they compare only between sites with like neighbours, and to about 0.03 electron. In our tests an imbalance of under 0.2 electron followed the gradient poorly.", "At In1, In2, In3 and Sn, a coarser mesh of k-points may change the gradient by up to a quarter, or by 0.04 × 10²¹ V/m² where it is small.", "Where the asymmetry is near 1, Vzz's sign and axis say little.", "The remaining notes are on the crystal's structure and ground state.", "The crystal's relaxation moved far from the starting structure."]}, "run_times": {"this_property": ["r²SCAN single point with electric field gradients, 2 runs (12 atoms): 24 s (588 k-points) and 28 s (324 k-points) on 16 vCPUs (Intel Xeon).", "r²SCAN single point (12 atoms, 288 k-points): 32 s on 16 vCPUs (Intel Xeon).", "Together these used 22 vCPU-minutes."]}}